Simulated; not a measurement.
{"formula": "Rh", "space_group": "Fm-3m", "property": "surface energy and work function", "of": {"face": "(1 1 0)", "termination": "Rh, with Rh at 1.34 Å beneath it as cut"}, "method": {"name": "r²SCAN on a slab", "program": "dft", "known_error": "In our r²SCAN tests, work functions were 0.2 eV too low on average and up to 0.7 (37 faces of 16 crystals), and five elements' mean surface energies within 21% of measurement; compounds' are untested."}, "notes": ["The surface stress is rough: in our test on one face of a metal, it went from 0.8 to 1.9 N/m with the mesh and the thickness.", "The cut breaks 58.8 Rh–Rh (2.69 Å) bonds per nm², for the two new faces together.", "The slab is bare and stoichiometric. A learned potential (PET-OMat) chose its cut and starting positions, from which r²SCAN relaxed it. A reconstruction may have been missed, and no other thickness was tried."], "caution": "The crystal's structure or ground state is in some doubt; see the notes after the results.", "values": {"surface_energy_J_per_m2": 2.66, "work_function_eV": 4.49, "tensile_surface_stress_averaged_over_directions_N_per_m": 2.1, "outer_atoms_move_out_from_slab_middle_A": {"Rh": -0.12}}, "measured": ["The measured work function is 5.3 eV, on the (100) face, on a single crystal (quoted by Tran et al., arXiv:1902.07811, 2019).", "The measured work function is 4.86 ± 0.21 eV, on the (110) face (quoted by Patra et al., arXiv:1702.08515, 2017).", "The measured work function is 5.46 eV, on the (111) face (quoted by Patra et al., arXiv:1702.08515, 2017).", "A measured value depends on the face, and on how clean and flat the surface was.", "Measured: work function 4.8 eV ((110) face)."], "structure": {"cell": {"a": 3.8}, "sites": [["Rh", "4a", 0, 0, 0]], "relaxed_in": "r²SCAN", "starting_structure": "a measured one from the Crystallography Open Database", "slab": {"atoms": 12, "thickness_A": 16.1, "surface_cell": {"a": 2.69, "b": 3.8, "gamma": 90.0}}}, "ground_state": {"method": "r²SCAN", "program": "dft", "energy_above_hull_meV_per_atom": 0, "magnetic_order": "none"}, "notes_on_the_results": {"notes": ["Another cut of this face gives 2.71 J/m².", "The remaining notes are on the crystal's structure and ground state.", "Learned potentials relaxed some other structures of this formula and put them higher, and DFT didn't calculate them, so one may still be lower."]}, "run_times": {"this_property": ["The learned potential PET-OMat, first guess at the structure, which DFT may not use (1 atom): 10 s on 4 vCPUs (AMD EPYC).", "The learned potential PET-OMat, screening and relaxations of candidate slabs, 3 runs (at most 112 atoms): from 11 s (1 face) to 32 s (7 faces) on 16 vCPUs (AMD EPYC), summing to 56 s.", "r²SCAN relaxation in a fixed cell, 2 runs (196 k-points, cell with vacuum, 3 steps): 14 s (7 atoms) and 25 s (8 atoms) on 4 vCPUs (AMD EPYC).", "r²SCAN relaxation in a fixed cell, 2 runs (cell with vacuum, 3 steps): 38 s (12 atoms, 140 k-points) and 2.5 min (24 atoms, 70 k-points) on 16 vCPUs (Intel Xeon).", "r²SCAN single point, 5 runs: from 5 s (7 atoms, 441 k-points, cell with vacuum) to 17 s (1 atom, 15,435 k-points) on 4 vCPUs, summing to 52 s.", "r²SCAN single point, 3 runs: from 15 s (12 atoms, 315 k-points, cell with vacuum) to 52 s (24 atoms, 168 k-points, cell with vacuum) on 16 vCPUs, summing to 97 s.", "Together these used 97 vCPU-minutes.", "These runs were for 4 cuts of its faces together."]}}